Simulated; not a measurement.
{"formula": "Sr5IrSnN2", "space_group": "P4/mmm", "property": "a calculation that gave no result", "of": {"calculation": "magnetocrystalline anisotropy", "settings": {"functional": "r2SCAN", "self-consistent": false}}, "method": {"name": "magnetocrystalline anisotropy, for the crystal as relaxed in r²SCAN+rVV10", "program": "dft"}, "notes": ["The remaining notes are on the crystal's structure and ground state.", "The magnetic orders were compared without spin–orbit coupling, which is strong on Ir, and can change which is lowest.", "r²SCAN+rVV10 can give a metal moments that are too large, or that the real one lacks, and can choose the wrong order."], "structure": {"cell": {"a": 5.279, "c": 8.908}, "sites": [["Sr", "1a", 0, 0, 0], ["Sr", "4i", 0, 0.5, 0.2838], ["Ir", "1b", 0, 0, 0.5], ["Sn", "1c", 0.5, 0.5, 0], ["N", "2g", 0, 0, 0.2838]], "relaxed_in": "r²SCAN+rVV10", "starting_structure": "a calculated one from the Alexandria database"}, "ground_state": {"method": "r²SCAN+rVV10", "program": "dft", "energy_above_hull_meV_per_atom": 15, "magnetic_order": "antiferromagnetic"}, "notes_on_the_results": {"notes": ["The anisotropy is not settled, since the spins' response to spin–orbit coupling could not be solved."]}, "run_times": {"this_calculation": ["r²SCAN single point with force-theorem magnetic anisotropy, stopped by an error (18 atoms, 147 k-points, spin-polarised): 77 s on 16 vCPUs (AMD EPYC)."]}}